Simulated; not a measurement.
{"formula": "Na2SrAg2As2", "space_group": "R-3m", "property": "orbital make-up of the electronic states", "method": {"name": "r²SCAN, with Löwdin's projections of the states", "program": "our DFT code", "known_error": "In our tests on 61 crystals, our DFT code and VASP agreed within 0.05 eV on a centre and 1 point on a share nine times in ten, but another choice of orbitals often changes a share by 10 to 60% of itself, and typically moves a centre by 0.1 eV, or by 0.3 for an early metal's d and 0.7 for a metal's p."}, "notes": ["Our DFT code projects the states on free atoms' orbitals, made orthogonal by Löwdin's method, and our own script averages over energy, so counts and shares are approximate.", "A shell's centre is the mean energy of the middle 80% of its filled states, over all its element's atoms, and its marks are the means around their 10% and 90% points. Its count includes its share of the bonds, so a formally empty shell has one too.", "Energies are from the Fermi level, and states are counted down to −12 eV, or −17 for As 4s and As 4p. A shell may have gaps between its marks, so its centre is a mean and needn't be a level. Weight in a distant band can pull a mark far out, and the centre too.", "Densities of states are of both spins, and are converged to about 5%, except beside narrow peaks and in dips. Those at the Fermi level are averaged over about 0.1 eV, so beside a steep edge they take in its tail.", "The rest of the states lies in shells that aren't named, such as most elements' outer s, or in no orbital, as between the atoms. Most metals' empty p shells aren't projected on, so their neighbours' counts and shares take in part of that weight.", "The empty d shell of Sr is projected on for the shares, and not for the counts.", "The d shell of Sr is wide enough to take in part of the neighbours' states, so its weight at the Fermi level can be too high."], "caution": "The crystal's structure or ground state is in some doubt; see the notes after the results.", "structure": {"cell": {"a": 4.603, "c": 26.288}, "sites": [["Na", "6c", 0, 0, 0.1368], ["Sr", "3a", 0, 0, 0], ["Ag", "6c", 0, 0, 0.4147], ["As", "6c", 0, 0, 0.2552]], "relaxed_in": "r²SCAN", "starting_structure": "a calculated one from the Alexandria database"}, "values": {"filled_shells": {"Ag 4d": {"electrons_per_atom": 9.9, "centre_eV": -5.12, "lower_mark_eV": -5.6, "upper_mark_eV": -4.1}, "As 4s": {"electrons_per_atom": 1.8, "centre_eV": -10.98, "lower_mark_eV": -11.2, "upper_mark_eV": -7.7}, "As 4p": {"electrons_per_atom": 4.6, "centre_eV": -2.57, "lower_mark_eV": -5.4, "upper_mark_eV": -1.2}}, "states_at_the_fermi_level_per_eV_per_atom": 0.005, "mean_states_per_eV_per_atom_in_ranges_from_the_fermi_level": {"−1.5 to 0 eV": 0.24, "−0.3 to 0 eV": 0.036, "0 to 0.3 eV": 0.002, "0 to 1.5 eV": 0.2}, "shares_at_the_fermi_level_percent": {"As 4p": 76, "Ag 4d": 15, "Sr 4d": 1, "As 4s": 1, "the rest": 6}, "states_at_the_fermi_level_per_eV_per_atom_of_its_element": {"Sr 4d": 0.001, "Ag 4d": 0.003, "As 4s": 0.0, "As 4p": 0.014}}, "ground_state": {"method": "r²SCAN", "program": "our DFT code", "energy_above_hull_meV_per_atom": 32, "magnetic_order": "none"}, "notes_on_the_results": {"notes": ["Within 1.5 eV of the Fermi level the density of states, per eV and atom and averaged over about 0.1 eV, is highest (1.22) at the lower end of that range. Within 1.5 eV of the Fermi level it is lowest (0.002) at +0.15 eV.", "The remaining notes are on the crystal's structure and ground state.", "The ground state's bands, in r²SCAN, touch or overlap only slightly, and that functional can close a real gap."]}, "run_times": {"this_property": ["Our DFT code, r²SCAN single point with density of states, 2 runs (7 atoms, 9×9×9 k-mesh, 17×17×17 k-mesh for the density of states): 39 to 40 s each on 16 vCPUs (Intel Xeon).", "Of these, the runs added for the analysis of the shells (methods run: r²SCAN) used 10 vCPU-minutes.", "Of these, the runs added for the analysis of the Fermi level (methods run: r²SCAN) used 11 vCPU-minutes.", "A calculation may also rest on runs that weren't added for it."]}}